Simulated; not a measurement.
{"formula": "Y6Zn5Sn", "space_group": "Immm", "property": "plasma frequency and Fermi velocity", "method": {"name": "r²SCAN", "program": "The DFT code and BoltzTraP2 26.3.1", "known_error": "In our tests on 28 metals, its plasma frequencies missed the measured ones by 13% in the median and were mostly too high, most of all in the magnets Fe and FeSn, at 1.7 and 2.6 times the measured."}, "notes": ["BoltzTraP2 interpolated the bands from 6084 irreducible k-points. The sums over the Fermi surface are at 300 K, without spin–orbit coupling. The plasma frequency is Drude's, unscreened. All electrons are taken to have one mean free path λ, which isn't calculated. Correlations that make electrons heavier are left out."], "structure": {"cell": {"a": 5.09, "b": 7.192, "c": 15.3}, "sites": [["Y", "4g", 0, 0.24, 0], ["Y", "8l", 0, 0.2548, 0.3297], ["Zn", "2b", 0, 0.5, 0.5], ["Zn", "4i", 0, 0, 0.1679], ["Zn", "4j", 0.5, 0, 0.3291], ["Sn", "2c", 0.5, 0.5, 0]], "relaxed_in": "r²SCAN", "starting_structure": "a calculated one from the Alexandria database"}, "values": {"plasma_frequency_eV": 2.89, "rms_fermi_velocity_1e5_m_per_s": 3.01, "resistivity_times_mean_free_path_1e-16_ohm_m2": 19.8, "lowest_plasma_frequency_eV": 2.55, "highest_plasma_frequency_eV": 3.18, "resistivity_times_mean_free_path_along_best_axis_1e-16_ohm_m2": 16.3, "resistivity_times_mean_free_path_along_worst_axis_1e-16_ohm_m2": 25.1}, "ground_state": {"method": "r²SCAN", "program": "dft", "energy_above_hull_meV_per_atom": 45, "magnetic_order": "none"}, "notes_on_the_results": {"notes": ["The plasma frequency is 3.18 eV along a, 2.91 along b and 2.55 along c, with a root mean square of 2.89. On their own k-mesh, these sums have 0.82 states per eV and atom at the Fermi level.", "The resistivity times λ is 16.3 × 10⁻¹⁶ Ω m² along a, 20.0 along b and 25.1 along c, with a harmonic mean of 19.8."]}, "run_times": {"this_property": ["r²SCAN single point with band energies, 14 runs (12 atoms, 160 k-points): from 8 s (bands at 50 k-points) to 81 s (bands at 2,028 k-points) on 16 vCPUs (AMD EPYC), summing to 9.2 min.", "BoltzTraP2, band interpolation and Boltzmann transport, 5 runs (12 atoms, 7 bands): from 2 s (50 irreducible k-points) to 25 s (2,236 irreducible k-points) on 4 vCPUs (AMD EPYC), summing to 38 s.", "BoltzTraP2, band interpolation and Boltzmann transport (12 atoms, 7 bands, 6,084 irreducible k-points): 2.0 min on 32 vCPUs (AMD EPYC).", "Together these used 3.6 vCPU-hours."]}}